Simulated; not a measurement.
{"formula": "TiVInC", "space_group": "P6_3mc", "property": "magnetic ground state among collinear orders", "method": {"name": "r²SCAN", "program": "dft", "known_error": "On metals of V to Ni other than oxides and halides in our tests, it told rightly whether a magnet has a net moment or is an antiferromagnet in 82 of 96, made strong magnets' net moments 14% too large on average, and gave moments to 13 of 22 that have no magnetic order. Its competing phases and elements may have used any of our builds. Put on one zero, their energies agreed within 0.13 meV per atom in nine of ten, but about one magnetic run in fifty ended in another state."}, "notes": ["The moments are spins alone, and a site's is that within a sphere whose radius is about 0.4 of its atom's shortest bond.", "Plain r²SCAN's moments in the antiferromagnetic metals that we tested were about right where the measured ones are large, but 1 to 2 μB too high where those are about 2 μB or less. Plain r²SCAN also gives moments, small or large, to many metals that have no magnetic order."], "caution": "Some of these results are doubtful; see the notes after them.", "values": {"magnetic_order": "antiferromagnetic", "kind_of_order_is_decided_in_this_method": false, "net_moment_μB_per_formula_unit": 0.0, "site_moments_μB": {"V": [0.44, -0.44], "C": [0.04, -0.04]}, "list_of_orders": [{"order": "the ground state's order (spins opposed in none of the V–V pairs at 3.08 Å and all at 7.12 Å)", "energy_meV_per_magnetic_atom": -1.5}, {"order": "spins opposed in none of the V–V pairs at 3.08 Å and half at 7.12 Å", "energy_meV_per_magnetic_atom": -0.8}, {"order": "spins opposed in 1/3 of the V–V pairs at 3.08 Å and 1/6 at 7.12 Å", "energy_meV_per_magnetic_atom": -0.7}, {"order": "parallel spins", "energy_meV_per_magnetic_atom": 0}]}, "structure": {"cell": {"a": 3.076, "c": 13.797}, "sites": [["Ti", "2b", "1/3", "2/3", 0], ["V", "2b", "1/3", "2/3", 0.3443], ["In", "2b", "1/3", "2/3", 0.6762], ["C", "2a", 0, 0, 0.4182]], "relaxed_in": "r²SCAN", "starting_structure": "a calculated one from the Open Quantum Materials Database"}, "ground_state": {"method": "r²SCAN", "program": "dft", "energy_above_hull_meV_per_atom": 4}, "notes_on_the_results": {"notes": ["By their coarse meshes of k-points, the list's energies can be several meV off.", "The magnetic order is undecided, since the lowest states are too close to rank with confidence. One of them has a net moment of 0.5 μB per formula unit, and the values are for another. Spins are parallel out to 6.15 Å, and opposed in all of the V–V pairs at 7.12 Å and in all at 7.76 Å. The spins form alternating (001) layers, 6.9 Å apart. DFT often gives a metal weak moments that the real one lacks, so this one's may not be real.", "This is the lowest state found from nine collinear starts. The list's distances and energies, per V, are from rougher runs with fewer k-points, on the structure relaxed from parallel spins. With the full k-points, and relaxed only where that promised a gain, this state lies 1.6 meV per V below parallel spins. Relaxing this order promised next to no gain, so its structure is the one to which the parallel start relaxed. The list leaves out the state without moments, which lies at +7.5."]}}